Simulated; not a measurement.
{"formula": "SeF", "space_group": "P1", "property": "phonon spectrum", "method": {"name": "harmonic phonons by finite displacements in r²SCAN+rVV10", "program": "Our DFT code for the forces and phonopy 4.13 for the interpolation, with our own scripts for the force constants and sums", "known_error": "In our tests of r²SCAN, 11 of 136 crystals with a measured structure had an imaginary mode, and in 7 crystals whose lowest mode was at 20i to 73i cm⁻¹, VASP's lay within 9 cm⁻¹ of it."}, "notes": ["The force constants are from frozen waves at 8 distinct wavevectors, on a superlattice that is at least 8 Å across. 3 further waves were calculated apart, and the interpolation doesn't use them.", "The LO–TO splitting is from Born charges and ε∞ found by perturbation theory in our DFT code with r²SCAN.", "The optical frequencies at Γ are without the shift of the longitudinal modes.", "The dispersion's lines are in the reciprocal axes of the conventional cell, and run from Γ up to the wave that doubles the primitive cell. A point with * is interpolated, which is least sure for the lowest branches, and can make a real mode imaginary. At ζ = 0 the longitudinal modes have their shift for that direction. On a superlattice under 10 Å across, a low mode with * can be off by half or more, as one was in our test of HfVGe. Here the interpolation may well make the lowest modes too soft.", "A negative frequency is an imaginary one.", "Wavevectors q are in the reciprocal axes of the conventional cell.", "The remaining notes are on the crystal's structure and ground state.", "The gap of a halide in r²SCAN+rVV10 is typically 25 to 35% too narrow, by our tests."], "caution": "Some of these results are doubtful; see the notes after them.", "values": {"has_imaginary_modes": null, "highest_frequency_cm-1": 696, "optical_frequencies_at_gamma_cm-1": [45, 50, 72, 77, 81, 118, 120, 128, 150, 202, 244, 247, 248, 273, 331, 342, 388, 480, 533, 640, 668], "highest_longitudinal_frequency_at_gamma_cm-1": 696, "frequencies_at_zone_boundary_cm-1": {"q = (0, 0, 1/2)": [20, 23, 34, 42, 46, 58, 77, 83, 118, 121, 127, 150, 203, 247, 247, 248, 273, 336, 342, 391, 489, 542, 651, 696], "q = (0, 1/2, 0)": [24, 36, 42, 49, 59, 68, 71, 86, 101, 113, 126, 141, 199, 239, 244, 252, 279, 342, 346, 386, 507, 561, 639, 670], "q = (0, 1/2, 1/2)": [29, 32, 45, 50, 53, 63, 74, 87, 101, 113, 127, 140, 199, 239, 245, 250, 277, 344, 347, 385, 503, 560, 639, 670], "q = (1/2, 0, 1/2)": [30, 34, 45, 53, 60, 70, 77, 86, 113, 119, 126, 135, 204, 219, 249, 261, 269, 331, 341, 389, 483, 532, 650, 675], "q = (1/2, 0, 0)": [30, 35, 43, 53, 61, 74, 76, 84, 112, 121, 125, 136, 203, 220, 250, 261, 269, 330, 341, 389, 482, 532, 650, 674], "q = (1/2, 1/2, 0)": [30, 41, 50, 60, 70, 74, 78, 93, 101, 109, 118, 132, 199, 221, 244, 259, 270, 343, 347, 384, 500, 550, 647, 671], "q = (1/2, 1/2, 1/2)": [37, 43, 50, 58, 66, 74, 82, 91, 101, 109, 117, 132, 200, 221, 245, 260, 269, 343, 347, 384, 500, 549, 647, 672]}, "dispersion_cm-1": {"(ζ, 0, 0)": {"ζ = 0": [0, 0, 0, 46, 50, 73, 78, 82, 118, 120, 128, 150, 202, 247, 247, 249, 273, 331, 342, 388, 481, 533, 654, 668], "ζ = 1/8*": [8, 13, 24, 44, 51, 72, 79, 82, 116, 118, 125, 152, 203, 239, 249, 253, 272, 331, 342, 388, 481, 534, 654, 669], "ζ = 1/4*": [19, 27, 38, 45, 53, 71, 82, 88, 107, 114, 124, 152, 203, 230, 250, 256, 272, 330, 341, 389, 482, 533, 652, 670], "ζ = 3/8*": [25, 38, 40, 49, 57, 70, 82, 88, 109, 113, 123, 145, 203, 223, 250, 259, 270, 330, 341, 389, 482, 532, 651, 673], "ζ = 1/2": [30, 35, 43, 53, 61, 74, 76, 84, 112, 121, 125, 136, 203, 220, 250, 261, 269, 330, 341, 389, 482, 532, 650, 674]}, "(0, ζ, 0)": {"ζ = 0": [0, 0, 0, 45, 50, 74, 77, 82, 118, 120, 128, 150, 202, 244, 247, 248, 273, 336, 343, 391, 496, 552, 641, 672], "ζ = 1/8*": [-15, 10, 26, 44, 53, 72, 77, 81, 116, 119, 128, 149, 202, 243, 247, 249, 274, 337, 344, 391, 498, 554, 641, 672], "ζ = 1/4*": [-2, 21, 39, 44, 55, 70, 74, 80, 112, 116, 127, 146, 201, 241, 245, 251, 276, 339, 345, 389, 503, 556, 640, 671], "ζ = 3/8*": [18, 33, 42, 48, 57, 70, 71, 83, 106, 114, 126, 142, 200, 239, 244, 252, 278, 341, 346, 387, 506, 559, 639, 670], "ζ = 1/2": [24, 36, 42, 49, 59, 68, 71, 86, 101, 113, 126, 141, 199, 239, 244, 252, 279, 342, 346, 386, 507, 561, 639, 670]}, "(0, 0, ζ)": {"ζ = 0": [0, 0, 0, 46, 50, 72, 78, 81, 118, 120, 128, 150, 202, 246, 247, 249, 273, 336, 342, 391, 489, 542, 651, 696], "ζ = 1/8*": [6, 8, 13, 45, 50, 71, 78, 81, 118, 120, 128, 150, 202, 247, 247, 249, 273, 336, 342, 391, 489, 542, 651, 696], "ζ = 1/4*": [13, 15, 24, 43, 48, 67, 78, 82, 118, 121, 127, 150, 203, 247, 247, 248, 273, 336, 342, 391, 489, 542, 651, 696], "ζ = 3/8*": [18, 21, 32, 42, 46, 61, 77, 83, 118, 121, 127, 150, 203, 247, 247, 248, 273, 336, 342, 391, 489, 542, 651, 696], "ζ = 1/2": [20, 23, 34, 42, 46, 58, 77, 83, 118, 121, 127, 150, 203, 247, 247, 248, 273, 336, 342, 391, 489, 542, 651, 696]}}, "density_of_states": {"bin_width_cm-1": 40, "percent_of_modes": [8, 19, 15, 7, 1, 7, 13, 0, 8, 4, 0, 0, 4, 4, 0, 0, 8, 0], "percent_imaginary": 0.9}, "mean_frequency_cm-1": null, "zero_point_energy_meV_per_atom": null, "vibrational_entropy_J_per_K_mol_atoms": null, "isochoric_heat_capacity_J_per_K_mol_atoms": null}, "structure": {"cell": {"a": 4.84, "b": 4.476, "c": 8.126, "alpha": 85.95, "beta": 69.21, "gamma": 83.68}, "sites": [["Se", "1a", 0, 0, 0], ["Se", "1a", 0.3044, 0.6452, 0.4569], ["Se", "1a", 0.4995, 0.6561, 0.6843], ["Se", "1a", 0.8798, 0.9794, 0.5654], ["F", "1a", -0.0437, 0.36, 0.8847], ["F", "1a", 0.3178, 0.1296, 0.0058], ["F", "1a", 0.7604, 0.1733, 0.1858], ["F", "1a", 1.0683, 0.7006, 0.1444]], "relaxed_in": "r²SCAN+rVV10", "starting_structure": "a calculated one from the Alexandria database"}, "ground_state": {"method": "r²SCAN+rVV10", "program": "our DFT code", "energy_above_hull_meV_per_atom": 33, "magnetic_order": "none"}, "notes_on_the_results": {"notes": ["It isn't settled whether any mode is imaginary. Although no mode is imaginary at the wavevectors that were calculated, the interpolation makes 0.9% of the modes between them imaginary, down to 33i cm⁻¹. Calculated directly at q = (1/4, 1/4, −1/4), where it gave 31i, the lowest mode is 23 cm⁻¹. At its other dips, calculated directly, the lowest mode is 19 cm⁻¹ at q = (0, 1/4, 1/4), 18 cm⁻¹ at q = (0, 1/5, −1/5) and 22 cm⁻¹ at q = (1/4, 1/8, 3/8).", "The zone's boundary is listed only where a wave doubles the cell. The softest mode there has 82% of its kinetic energy on Se and 18% on F.", "The sums over the modes don't count as values, since they need every mode to be real, which is in doubt. With every imaginary mode, which is 0.9% of all, taken as a real one of the same size, the sums over the zone give a mean frequency of 232 cm⁻¹, a zero-point energy of 43.1 meV per atom, and at 298 K an entropy of 34.3 and a heat capacity of 21.6 J/(K·mol of atoms). The lowest gap in the spectrum runs from 153 to 199 cm⁻¹.", "The remaining notes are on the crystal's structure and ground state.", "The crystal's relaxation moved far from the starting structure."]}, "run_times": {"this_property": ["Our DFT code, r²SCAN+rVV10 single point, 322 runs: from 5 s (8 atoms, 192 k-points) to 1.8 min (64 atoms, 18 k-points) on 16 vCPUs, summing to 1.9 h.", "Our DFT code, r²SCAN+rVV10 single point, 4 runs (8 atoms): from 35 s (160 k-points) to 40 s (150 k-points) on 4 vCPUs (Intel Xeon), summing to 2.5 min.", "Our DFT code, r²SCAN DFPT permittivity and Born charges with their ground state (8 atoms, 90 k-points, further k-points of its own for the field's response): 35 s on 16 vCPUs (Intel Xeon).", "phonopy, phonon spectrum and thermal properties from given force constants (8 atoms): 3 s on 4 vCPUs (Intel Xeon).", "phonopy, phonon density of states from given force constants (8 atoms): 1 s on 4 vCPUs (AMD EPYC).", "phonopy, phonon dispersion from given force constants (8 atoms): 1 s on 4 vCPUs (AMD EPYC).", "Together these used 31 vCPU-hours."]}}